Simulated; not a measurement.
{"material": "amorphous Ti₀.₉B₀.₁O₁.₁₉N₀.₅₁ on GaN", "family": "amorphous insulators on GaN and silicon carbide", "design": {"channel": "GaN", "host": "Ti", "guest": "B", "share": 0.1, "nitrogen": 0.3}, "what": "band alignment of amorphous Ti₀.₉B₀.₁O₁.₁₉N₀.₅₁ on GaN(0001)", "method": "The line-up is the mean of 10 stacks in r²SCAN, and the insulator's edges are the median of 6 vibrating cells in dielectric-dependent PBE0. All were quenched with the learned potential PET-MAD. The channel's edges are HSE06's, with spin–orbit coupling. The code is our DFT code, but for the channel's lattice and spin–orbit shift and the permittivity, which are VASP's. The interfaces are abrupt, with no interlayer. A stack has a gap if r²SCAN gives it over 0.3 eV at its one k-point. The others are averaged in, and the barriers are unsound if they are the majority. VASP is version 6.6.1, in our patched build r9 for the channel, and our patched build r10 for the permittivity. Stacks and cells of the glass are tested by their structures, with limits of our own, and those that fail are left out of the means. A stack fails if no chain of bonds leads through its insulator, if it holds a molecule of N₂, or if it partly crystallised. A cell of the glass fails for either of the last two reasons, and also counts as partly crystallised if neighbouring cations' bond-order vectors q₆ overlap by over 0.5 on average. One with a bond between two anions is also run in r²SCAN on 2×2×2 k-points, and fails unless it has a gap of at least 0.5 eV there. Any that fail several tests are counted under only one. The method's own check against measurements was made without these tests. In 3 of the 6 cells of the glass that count, the conduction edge passes over a different number of empty levels in the snapshot than at rest, so its shift with the vibrations is partly a change of level. PET-MAD gives forces in two ways, as the gradient of its energy and by a quicker direct prediction, which needn't agree with it. The glass alone was quenched with the gradient. The stacks, and the glasses in the method's own check against measurements, were quenched with the direct forces. On average, the middles of the stacks' films are 91% as dense as the glass. The optical permittivity is from r²SCAN in VASP.", "check_against_measurements": {"summary": "Barriers for holes were compared with 18 photoemission values from three groups, mostly of simple oxides on GaN. A change of insulator within one group's values was 0.63 eV off, against 1.03 eV for predicting no change, but among the metal oxides alone it was hardly better than predicting no change. Barriers for electrons failed the same check (1.6 eV off, no better than no change), and oxynitrides, the interface's own dipole and the other properties are unchecked.", "properties": {"barrier for holes": {"bar": "missed, with an error in a change of 0.63 eV, where 0.5 was allowed and predicting no change gives 1.03", "least_change_taken_as_resolved": "0.65 eV"}}, "failed": {"barrier for electrons": "an error in a change of 1.63 eV, against a bar of 0.50 and 1.60 for predicting no change"}}, "known_limit": "Against 12 measured cases on GaN and SiC, ten of this method's conduction edges were within about 0.8 eV, as often high as low. MgO's was about 3 eV too low, and that of an oxide of Al and Ti 1.5 eV too high. So a change in the barrier for electrons between insulators was no better than predicting none.", "caveats": ["By our own rule, a cell is partly crystallised if its cations' strongest Bragg peak is over half a perfect crystal's. Glassy ones have 0.15 to 0.4 of it, and some lie between.", "The hybrid's gaps of these glasses can miss those of real films by about 2 eV either way. Silica's is 9.9 eV against a measured 8.9 (Afanas'ev and Stesmans, 2000), and MgO's barriers on GaN are 2.3 eV for holes and 0.1 for electrons, against a measured 1.2 and 2.8 (Supardan and colleagues, 2019)."], "against_photoemission": "This very pair wasn't compared. In the check's TiO₂ on GaN, the insulator's conduction edge over the channel's valence edge is 0.53 eV above one group's measured value, and the barrier for holes is 0.34 eV above one group's measured value. Nitrogen moves the valence edge, and this design may miss by another amount.", "percent_of_stacks_with_a_gap": 100.0, "channel_gap_ev": 3.154, "values": {"electron_barrier_ev": 0.291, "hole_barrier_ev": -0.091, "insulator_gap_ev": 3.354, "density_g_cm3": 3.442, "optical_permittivity": 5.868}, "standard_errors_of_sampling": {"electron_barrier_ev": 0.076, "hole_barrier_ev": 0.076, "insulator_gap_ev": 0.095, "density_g_cm3": 0.028, "optical_permittivity": 0.107}, "tests_of_the_structures": {"stacks": {"calculated": 10, "passed": 10}, "cells_of_the_glass": {"calculated": 6, "passed": 6}}, "definitions": "The barrier for holes is the channel's valence edge less the insulator's, and that for electrons is the insulator's conduction edge less the channel's. By our own rule, the glass's valence edge passes over one filled level for every 20 anions, which in oxides usually puts it 0.2 to 0.7 eV under the highest, and with nitrogen can put it further. Its conduction edge passes over up to as many empty levels that are spread over fewer than ten atoms.", "run_times": ["r²SCAN and HSE06 on the channel's crystal in our DFT code (4 atoms): 11 s on 16 vCPUs (Intel Xeon).", "melt and quench of the insulator on the channel with PET-MAD, 10 runs (292 atoms): 612 to 6,033 s each on 16 vCPUs (AMD EPYC, Intel Xeon).", "r²SCAN relaxation of the stack in our DFT code, 10 runs (382 atoms): 418 to 1,935 s each on 16 vCPUs (AMD EPYC, Intel Xeon).", "melt, quench and vibrations of the glass with PET-MAD, on its energy's gradient, 6 runs (108 atoms): 3,358 to 4,838 s each on 4 vCPUs (AMD EPYC).", "r²SCAN relaxation of the glass in our DFT code, 6 runs (108 atoms): 186 to 357 s each on 16 vCPUs (AMD EPYC, Intel Xeon).", "levels of the glass in our DFT code, once with HSE06 and twice with dielectric-dependent PBE0, 6 runs (108 atoms): 272 to 725 s each on 16 vCPUs (AMD EPYC, Intel Xeon)."]}